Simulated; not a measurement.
{"formula": "La2Co3Ru", "space_group": "Cm", "property": "relaxed structure and formation energy", "method": {"name": "r²SCAN", "program": "dft", "known_error": "On magnetic metals in our tests, it missed measured formation enthalpies by 0.08 eV per atom and volumes by 2% on average. Its competing phases and elements may have used any of our builds. Put on one zero, their energies agreed within 0.13 meV per atom in nine of ten, but about one magnetic run in fifty ended in another state."}, "notes": ["A learned potential took the relaxation's first steps, and DFT finished it. No distortion of lower symmetry was looked for, except any that an order of spins or orbitals brings, so the crystal may be unstable against one.", "The hull is built from a list of measured and predicted phases of these elements, in the same method. Most of those were relaxed by a learned potential and then loosely by DFT, which in a few left the potential's cell as it was.", "In our tests the cohesive energies of 22 transition metals missed by 0.4 eV per atom on average, and a compound carries its elements' errors in proportion.", "The states at the Fermi level are averaged over about 0.1 eV.", "A label such as La1 counts that element's sites, in the structure's order.", "The crystal's structure is within 0.1 Å of space group C2/m.", "The formation energy is relative to double hcp La, ferromagnetic fcc Co (lower in r²SCAN than its usual form) and hcp Ru.", "Our list of phases has no other structure of this formula, so none was compared.", "r²SCAN puts the magnetic metals Cr, Fe and Co too low in energy beside many of their compounds, so one that has been made can seem unstable, most of all where that element is among its competing phases. In our tests, the formation energies of CoSb, Co₂P, Zr₂Co, HfCo₂, FeGe, FeSi and Cr₃Si lay about 0.1 to 0.2 eV per atom above measured ones, but those of Pt's alloys with Cr or Fe (CrPt₃, FePt, FePt₃ and Fe₃Pt) lay about as far below.", "r²SCAN can give a metal moments that are too large, or that the real one lacks, and can choose the wrong order."], "caution": "Some of these results are doubtful; see the notes after them.", "structure": {"cell": {"a": 9.09, "b": 5.011, "c": 5.389, "beta": 120.39}, "sites": [["La", "2a", 0, 0, 0], ["La", "2a", 0.2459, 0, 0.7177], ["Co", "2a", 0.6167, 0, 0.8445], ["Co", "4b", 0.3728, 0.2513, 0.3566], ["Ru", "2a", 0.623, 0, 0.3516]], "relaxed_in": "r²SCAN", "before_relaxation": {"source": "a guess, made by putting other elements into a known structure and scaling its cell", "space_group": "R-3m", "cell": {"a": 5.289, "c": 12.998}, "sites": [["La", "6c", 0, 0, 0.3747], ["Co", "9d", 0.5, 0, 0.5], ["Ru", "3a", 0, 0, 0]]}}, "values": {"formation_energy_eV_per_atom": -0.009, "energy_above_hull_meV_per_atom": 151, "cohesive_energy_eV_per_atom": 4.73, "band_gap_eV": 0.0, "states_at_fermi_level_per_eV_per_atom": 0.74, "unenhanced_sommerfeld_coefficient_mJ_per_K2_per_mol_of_atoms": 1.73, "density_g_per_cm3": 8.72, "volume_Å3_per_atom": 17.64, "magnetic_order": "antiferromagnetic", "kind_of_order_is_decided_in_this_method": true, "net_moment_μB_per_formula_unit": 0.0, "dimensions_of_bonding": 3, "is_polar": false, "nearest_neighbours_Å": {"Co–Co": 2.49, "Co–Ru": 2.58, "La–Co": 2.97}, "neighbours": {"La1": "9 Co at 2.97 to 3.29 Å, 3 Ru (2 at 3.00 and 1 at 3.44 Å) and 4 La (2 at 3.22, 1 at 3.28 and 1 at 3.35 Å)", "La2": "9 Co at 2.99 to 3.28 Å, 3 Ru (2 at 3.03 and 1 at 3.40 Å) and 4 La (2 at 3.22, 1 at 3.28 and 1 at 3.35 Å)", "Co1": "2 Ru at 2.69 and 2.70 Å, 4 Co (2 at 2.74 and 2 at 2.84 Å) and 6 La at 2.99 to 3.14 Å [icosahedron]", "Co2": "4 Co at 2.49 to 2.84 Å, 2 Ru at 2.58 and 2.61 Å and 6 La at 2.97 to 3.29 Å [icosahedron]", "Ru": "6 Co at 2.58 to 2.70 Å and 6 La (4 at 3.00 to 3.03 and 2 at 3.40 to 3.44 Å) [icosahedron]"}, "lowest_mixture_of_other_formulas": [{"formula": "La2Ru", "space_group": "Pnma", "share_of_atoms": 0.5, "formation_energy_eV_per_atom": -0.319, "structure_is_from": "OQMD"}, {"formula": "Co", "share_of_atoms": 0.5}], "energy_above_that_mixture_meV_per_atom": 151}, "notes_on_the_results": {"notes": ["The crystal's relaxation began in space group R-3m with 6 atoms in the primitive cell, and didn't keep that symmetry.", "Against the structure on which the magnetic orders were first compared, the lowest one's relaxation strains the crystal by up to 7.9% and shifts atoms by up to 0.07 Å."]}, "run_times": {"relaxation_and_ground_state": ["The learned potential PET-OMat, first guess at the structure, which DFT may not use (6 atoms): 11 s on 4 vCPUs (AMD EPYC).", "r²SCAN single point, 11 runs: from 9 s (6 atoms, 108 k-points, spin-polarised) to 35 s (12 atoms, 50 k-points, spin-polarised) on 4 vCPUs (AMD EPYC), summing to 3.6 min.", "r²SCAN single point, 9 runs (spin-polarised): from 18 s (12 atoms, 256 k-points, light settings) to 37 s (12 atoms, 512 k-points) on 16 vCPUs (AMD EPYC), summing to 3.7 min.", "r²SCAN relaxation, 9 runs (spin-polarised): from 9 s (6 atoms, 7×7×7 k-mesh, 6 steps) to 2.8 min (12 atoms, 192 k-points, 16 steps) on 16 vCPUs (AMD EPYC), summing to 7.2 min.", "r²SCAN single point with band energies (12 atoms, 512 k-points, bands at 308 k-points, spin-polarised): 93 s on 16 vCPUs (AMD EPYC).", "Together these used 3.6 vCPU-hours."]}}